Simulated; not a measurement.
{"formula": "AlSbTe3", "space_group": "P2_1/m", "property": "spin–orbit splittings at the band edges", "method": {"name": "r²SCAN with spin–orbit coupling", "program": "dft", "known_error": "In our tests on 11 semiconductors with no atom heavier than tellurium, r²SCAN's split-off energies were typically 5% under the measured ones (in Carrier and Wei, arXiv:cond-mat/0403409), while its gaps are usually too narrow, and its spin splittings have had only one test against measurement (Sakano et al., arXiv:1205.3005)."}, "notes": ["The bands, and so the gap, were made self-consistent with spin–orbit coupling, with no atom moved.", "The crystal has an inversion, which with time reversal keeps every level twofold, so no band's spins are split.", "The ground state's gap with the coupling is from another run, whose band edges were sought in another way.", "Coordinates of k are in the reciprocal axes of the conventional cell.", "The remaining notes are on the crystal's structure and ground state.", "Without spin–orbit coupling, a narrow gap in r²SCAN+rVV10 of a compound of Sb, Te, Hg or Tl can be too wide as well as too narrow."], "values": {"r²SCAN_gap_without_the_coupling_eV": 0.09, "r²SCAN_gap_with_the_coupling_eV": 0.06, "valence_top_at": "near k = (0.46, 0, −0.21)", "conduction_bottom_at": "near k = (0, 0, 0.21)", "valence_spin_splitting_meV": 0, "valence_spin_splitting_coefficient_α_eV_Å": 0, "conduction_spin_splitting_meV": 0, "conduction_spin_splitting_coefficient_α_eV_Å": 0}, "structure": {"cell": {"a": 8.065, "b": 4.054, "c": 10.854, "beta": 92.08}, "sites": [["Al", "2e", 0.046, 0.25, 0.3838], ["Sb", "2e", 0.2884, 0.25, 0.9284], ["Te", "2e", 0.4933, 0.25, 0.1766], ["Te", "2e", 0.7756, 0.25, 0.521], ["Te", "2e", 0.9976, 0.25, 0.1515]], "relaxed_in": "r²SCAN+rVV10", "starting_structure": "a calculated one from the Alexandria database"}, "ground_state": {"method": "r²SCAN+rVV10", "program": "dft", "energy_above_hull_meV_per_atom": 113, "magnetic_order": "none"}, "notes_on_the_results": {"notes": ["Without the coupling, neither edge is a threefold level that lies clear of the other bands, so no split-off energy is given.", "The remaining notes are on the crystal's structure and ground state.", "Spin–orbit coupling takes the ground state's density of states at the Fermi level from 0.00 to 0.05 per eV per atom."]}, "run_times": {"this_property": ["r²SCAN single point, 2 runs (10 atoms): 6 s (30 k-points) and 14 s (120 k-points) on 4 vCPUs (AMD EPYC).", "r²SCAN single point with band energies (10 atoms, 72 k-points, bands at 120 k-points): 15 s on 16 vCPUs (AMD EPYC).", "r²SCAN single point with band energies, 2 runs (10 atoms, 72 k-points): 21 s (bands at 37 k-points) and 22 s (bands at 26 k-points) on 4 vCPUs (AMD EPYC).", "r²SCAN+SOC single point with band energies (10 atoms, 48 k-points, with a search for the band edges over many further k-points): 14 s on 16 vCPUs (AMD EPYC).", "Together these used 12 vCPU-minutes."]}}